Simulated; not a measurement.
{"title": "A matched pair for the selective deposition of HfO₂: Hf(NMe₂)₄, with toluidine as the inhibitor, on W(110) and on HfO₂", "precursor": "Hf(NMe₂)₄ [tetrakis(dimethylamido)hafnium]", "inhibitor": "toluidine [p-toluidine]", "series": ["Selective deposition: Hf(NMe₂)₄ [tetrakis(dimethylamido)hafnium], after each inhibitor, on two surfaces. The first is bare W(110), and the second is amorphous HfO₂ with 6.7 OH per nm²"], "method": "Plane-wave PAW DFT, on periodic slabs. Learned potentials quenched any glass and proposed the poses and paths, and r²SCAN+rVV10 refined the lowest, so it gives the structures, bond lengths and charges. The other functionals' energies are single points on those structures, with hybrids only where the slab has a gap. A lower pose or path may exist, and only a few sorts of first reaction were searched. On a layer those were up to three sorts at what is left of the surface, and one attack on the inhibitor.", "known_errors": "Such calculations failed our test of whether they predict a measured selectivity. A kinetic rule, which we fixed beforehand, turned their energies into a call of growth on one surface, on the other, or with no selectivity. It was right for 22 of 50 published cases (44%), where always saying “no selectivity” is right for 25. Of the 25 selective cases it got 6 and had 3 backwards, and it called 9 of the other 25 selective. Where all the functionals agreed it was right for 19 of 38. On 24 further cases it got 11, as does that same guess. This tests the slabs, the energies and that rule together, and says nothing of any one energy's accuracy. The simpler comparisons of rates that are given here weren't tested themselves, and neither they nor the methods' agreement should be read as a forecast of whether or where a film grows. Each surface is one small, ideal patch, which is taken to stay as it is. A rate is that of the most reactive site that was found, however scarce, so a face with few such sites can seem as reactive as one with many. Steps, grain boundaries, dirt, later reactions, the precursor's decomposition in the gas and the growth of nuclei are left out, so a ratio of first steps' rates isn't a film's selectivity. This method's transition states missed our check against measurements: r²SCAN+rVV10 put 18 of 19, mostly of small molecules on silicon and metals, lower against the gas than experiments do, and was off by 0.38 eV on average (76% of their mean size, or 3.7 decades in a rate at 250 °C), and rev-vdW-DF2 by 0.30 eV (59%). A second check judged r²SCAN+rVV10's mean errors by pass marks that we fixed beforehand. Its measurements are mostly of small molecules, and its desorptions mostly of weakly bound ones, near 200 K. The 55 free-energy barriers to desorption from metals were 22% off, mostly too high, which passes, but is no better than guessing one value for all (rev-vdW-DF2 was 30% off, mostly too low, and misses). Without Au and Ag r²SCAN+rVV10's error is 32%, which would miss. The 31 on bare oxides and graphite were 18% off, which passes (rev-vdW-DF2 was 29% off, and misses). The 20 prefactors of desorption were 1.5 decades off, mostly too high, which only just passes, but is no better than guessing one value for all. The 16 free-energy barriers to a first reaction on metals were 26% off, mostly too low, which misses (rev-vdW-DF2 was 26% off, mostly too low, and misses). The 14 free-energy barriers to a layer's decomposition on metals were 51% off, mostly too high, which misses, and is no better than guessing one value for all (rev-vdW-DF2 was 50% off, and misses). The worst was four times too high, in a perfect layer that left its fragments no free site, and 3 more layers gave no value. The 10 chances that a precursor reacts at a collision were 4.2 decades off, too high in 8, which misses, and is no better than guessing one value for all (rev-vdW-DF2 was 4.0 decades off, too high in 8, and misses). About half of those references are our estimates from the dose that saturates a face, whereas the calculation is for its best site. The 12 chances that H₂ or CH₄ reacts at a collision with a metal were 1.6 decades off, too high in 12, which passes (rev-vdW-DF2 was 1.0 decades off, too high in 10, and passes). The 43 full layers' densities were 27% off, which misses. On metals the outcome was right for 42 of 43 molecules that react on heating, and 18 of 27 that leave whole, which misses. Another 5 of its slowest cases hadn't ended. No rate was checked for a precursor of Mo, Ru or Hf, on a native oxide, or for any precursor on a layer.", "definitions": "Energies are electronic ones, in eV, with no zero-point term. A binding energy, a top and a reaction energy count from the surface and the molecule apart, and are negative where they lie lower. A reaction's top is its highest saddle, or what stands in for one, and its products may lie higher still. Its barrier is that top above the whole molecule's bound state, as it's given. No barrier was searched between that state and the gas or a path's start, so the desorption barrier is taken as the binding's size. A reaction's values are those of the site where its path was followed, and its product may lie lower at another. A table of the fastest reaction's rates takes each method's own fastest at each temperature. But on a layer each reaction's way in from the gas was followed too, and gives the top where it's the harder step. A layer's loss counts from the intact layer, with any co-reactant apart. It's that of one of the better-held molecules, so a weaker one may go sooner, and the last ones later. A method that has no value for it is given r²SCAN+rVV10's in the fates. Those and the uptakes are a freshly dosed layer's, before any co-reactant. A star marks what is bound to the surface, and ·H a molecule or ligand that has taken up a hydrogen.", "rates": {"about": "Rates are by transition-state theory, from each named method's energies on r²SCAN+rVV10's structures, with a value for each temperature. The spread is the range of the methods' logarithms. rev-vdW-DF2 and optB88-vdW are close kin, so their agreement shows little. Gases are ideal, with their translation, rigid rotation, symmetry number and spin. Calculated vibrations are r²SCAN+rVV10's harmonic ones, of the whole molecule and of the surface's light atoms that it engages. A small imaginary one counts as real, and any under 50 cm⁻¹ is raised to that. Estimated vibrations come from a rule of ours, which turns a gas's rigid motions into soft vibrations and is fitted to calculated ones, so their prefactors are only typical ones. On 919 calculated states, most of them outside that fit, it misses the free energy's thermal part by 12% on average (about 13-fold in a rate at 280 °C), and by far more with bulky ligands, so it's shifted to match a like calculated state where there is one. For a bulky precursor that is bonded or reacting on an insulator's layer, that shift instead comes from fits of ours to how tightly its structure is held, made on about 4,000 calculated states. With each face left out in turn, they miss those states' thermal part by 5% on average (about threefold in a rate at 250 °C). They're less sure in the most crowded states, and at a top that is no saddle. On a conductor's layer the same fits are used, and are less sure, since they were made on insulators. They're corrected there by half of their mean miss on the clean face, for that precursor or else for others. Every site is taken to cover 0.2 nm², to match the calculated one, to ignore its neighbours and to trap each molecule that strikes it while it's empty. Desorption follows from that by detailed balance. “At once” marks a constant over kT/h, about 10¹³ s⁻¹, where this theory fails and no spread is given. A reaction's rate is how fast an unreacted site is converted for good, if that were its only reaction. A product can fall back until its by-product leaves, or until a further step uses it up, which is assumed to take a second. Only the time that a site spends unreacted is counted, so a rate can exceed that step's. A layer's group that leaves as a molecule counts as lost only once it's in the gas. An H atom that splits off an arriving molecule on a metal is assumed not to return. The rate includes the wait for a molecule, so it can't exceed the collisions, and methods that all reach that limit may still differ on the barrier. Tunnelling, other conformers and a weakly bound molecule's free gliding are left out, so the spread isn't the whole error. These are single steps on an ideal face, and not rates of growth.", "celsius": [150, 250, 350], "pressures_Pa": {"inhibitor": 100}}, "surfaces": {"W(110)": {"is": "bare W(110)", "work_function_eV": {"r²SCAN+rVV10": 4.99}}, "HfO₂": {"is": "amorphous HfO₂ with 6.7 OH per nm²", "note": "This is one patch of 1.2 nm² of one glass, whose sites differ from each other and from other patches'.", "slab's_band_edges_from_the_vacuum_eV": {"r²SCAN+rVV10": {"highest_filled": -5.69, "lowest_empty": -1.4}, "HSE06-D3(BJ)": {"highest_filled": -6.39, "lowest_empty": -1.07}}}}, "precursor_on_the_clean_surfaces": {"W(110)": {"cell": "1.13 nm², 64 atoms before the gas, 3×3 k-points and 510 eV", "whole_molecule": {"held_by": "3 bonds between its Hf and the face's W and 3 bonds between its N and the face's W", "shortest_distances_Å": {"its Hf to the face's W": 2.97, "its N to the face's W": 2.3}, "its_most_stretched_bond": "Hf–N, by 7%", "bader_charge_of_the_bound_molecule_e": -0.37, "binding_energy_eV": {"r²SCAN+rVV10": -4.02, "rev-vdW-DF2": -3.41, "optB88-vdW": -3.36, "spread": "0.66 eV (16%)"}, "vibrations": "calculated", "desorption": {"log10_rate_constant_per_second": {"r²SCAN+rVV10": [-23.7, -14.6, -8.5], "rev-vdW-DF2": [-16.6, -8.8], "optB88-vdW": [-15.9, -8.3, -3.2]}}}, "fastest_reaction_by_r²SCAN+rVV10_at_250_C": {"equation": "Hf(NMe₂)₄ → C₈H₂₃HfN₄* + H*, by C–H scission", "sort": "scission of one of its C–H bonds", "lengths_at_its_top_Å": {"C–H, parting": 1.48}, "bader_charge_of_the_gas's_atoms_at_its_end_e": -1.24, "barrier_eV": {"r²SCAN+rVV10": 0.4, "rev-vdW-DF2": 0.37, "optB88-vdW": 0.44, "spread": "0.07 eV (18%)"}, "reaction_energy_eV": {"r²SCAN+rVV10": -4.89, "rev-vdW-DF2": -4.13, "optB88-vdW": -3.96, "spread": "0.93 eV (19%)"}, "vibrations": "calculated"}, "log10_rate_of_the_fastest_reaction_per_site_per_second": {"r²SCAN+rVV10": [4.1, 4.1, 4.0], "rev-vdW-DF2": [4.1, 4.1, 4.0], "optB88-vdW": [4.1, 4.1, 4.0], "spread": [0.0, 0.0, 0.0]}, "other_reactions": [{"equation": "Hf(NMe₂)₄ → Hf(NMe₂)₃* + NMe₂*", "doubts": ["Some of these results are doubtful; see the notes after them."], "r²SCAN+rVV10": {"reaction_energy_eV": -4.24}, "notes_on_the_results": {"doubts": ["At 250 °C its product mostly falls back.", "One of its bonds parts where no saddle was located, so its saddle is that of another stage."]}}]}, "HfO₂": {"cell": "1.19 nm², 105 atoms before the gas, 1×1 k-points and 540 eV", "doubts": ["Some of these results are doubtful; see the notes after them."], "whole_molecule": {"held_by": "1 bond between its Hf and the face's O, 1 bond between its N and the face's Hf and 1 hydrogen bond between its N and the face's H", "shortest_distances_Å": {"its Hf to the face's O": 2.13, "its N to the face's Hf": 2.33, "its N to the face's H": 1.88}, "its_most_stretched_bond": "Hf–N, by 11%", "bader_charge_of_the_bound_molecule_e": 0.07, "binding_energy_eV": {"r²SCAN+rVV10": -2.19, "rev-vdW-DF2": -1.83, "optB88-vdW": -2.14, "HSE06-D3(BJ)": -2.18, "ωB97M-V": -2.24, "spread": "0.41 eV (19%)"}, "vibrations": "calculated", "desorption": {"log10_rate_constant_per_second": {"r²SCAN+rVV10": [-2.5, 2.2, 5.5], "rev-vdW-DF2": [5.7, 8.3], "optB88-vdW": [-1.9, 2.7], "HSE06-D3(BJ)": [-2.4, 2.3, 5.5], "ωB97M-V": [-3.2, 5.0]}}}, "fastest_reaction_by_r²SCAN+rVV10_at_250_C": {"equation": "O–H* + Hf(NMe₂)₄ → O–Hf(NMe₂)₃* + HNMe₂", "doubts": ["Some of these results are doubtful; see the notes after them."], "sort": "exchange of its NMe₂ with the face's O–H", "lengths_at_its_top_Å": {"O–H, parting": 1.1, "H–N, forming": 1.5, "Hf–O, forming": 2.56}, "barrier_eV": {"r²SCAN+rVV10": 0.13, "rev-vdW-DF2": 0.16, "optB88-vdW": 0.12, "HSE06-D3(BJ)": 0.13, "ωB97M-V": 0.11, "spread": "0.05 eV (38%)"}, "desorption_barrier_of_the_by_product_eV": {"r²SCAN+rVV10": 1.08, "rev-vdW-DF2": 0.94, "optB88-vdW": 1.08, "HSE06-D3(BJ)": 0.92, "ωB97M-V": 1.17, "spread": "0.25 eV (23%)"}, "vibrations": "calculated and estimated", "notes_on_the_results": {"doubts": ["Another proposed path, which might be lower, came to nothing in DFT."]}}, "log10_rate_of_the_fastest_reaction_per_site_per_second": {"r²SCAN+rVV10": [4.1, 4.1, 4.0], "rev-vdW-DF2": [4.1, 4.1, 3.9], "optB88-vdW": [4.1, 4.1, 4.0], "HSE06-D3(BJ)": [4.1, 4.1, 4.0], "ωB97M-V": [4.1, 4.1, 4.0], "spread": [0.0, 0.0, 0.1]}, "other_reactions": [{"equation": "Hf(NMe₂)₄ → HfC₈H₂₄N₄(H)*, with what it took from the face in brackets", "no_result": "DFT followed it, but its top, its product or its rate was unsound, so its values are left out. As calculated it wasn't clearly faster than those that are given, though it might be."}, {"equation": "Hf(NMe₂)₄ → Hf(NMe₂)₃* + NMe₂*", "no_result": "DFT followed it, but its top, its product or its rate was unsound, so its values are left out. As calculated it wasn't clearly faster than those that are given, though it might be."}], "notes_on_the_results": {"doubts": ["The face has rearranged under the bound molecule, in that 1 of its Hf–O bonds parted. The binding includes that, and no barrier to it was searched for."]}}}, "inhibitor_on_the_clean_surfaces": {"W(110)": {"cell": "1.13 nm², 64 atoms before the gas, 3×3 k-points and 510 eV", "whole_molecule": {"held_by": "10 bonds between its C and the face's W and 1 bond between its N and the face's W", "shortest_distances_Å": {"its C to the face's W": 2.18, "its N to the face's W": 2.28}, "its_most_stretched_bond": "C–C, by 6%", "bader_charge_of_the_bound_molecule_e": -1.2, "binding_energy_eV": {"r²SCAN+rVV10": -3.79, "rev-vdW-DF2": -3.29, "optB88-vdW": -3.0, "spread": "0.79 eV (21%)"}, "vibrations": "calculated", "desorption": {"log10_prefactor_per_second_at_250_C": 20.4, "log10_rate_constant_per_second": {"r²SCAN+rVV10": [-25.0, -16.3, -10.4], "rev-vdW-DF2": [-19.1, -11.5, -6.4], "optB88-vdW": [-15.6, -8.7, -4.1], "spread": [9.4, 7.6, 6.3]}}}, "fastest_reaction_by_r²SCAN+rVV10_at_250_C": {"equation": "toluidine → C₇H₈N* + H*, by C–H scission", "sort": "scission of one of its C–H bonds", "lengths_at_its_top_Å": {"C–H, parting": 1.33}, "bader_charge_of_the_gas's_atoms_at_its_end_e": -1.92, "barrier_eV": {"r²SCAN+rVV10": 0.58, "rev-vdW-DF2": 0.63, "optB88-vdW": 0.71, "spread": "0.13 eV (22%)"}, "top_eV": {"r²SCAN+rVV10": -3.21, "rev-vdW-DF2": -2.66, "optB88-vdW": -2.29, "spread": "0.92 eV (29%)"}, "reaction_energy_eV": {"r²SCAN+rVV10": -4.54, "rev-vdW-DF2": -3.9, "optB88-vdW": -3.51, "spread": "1.03 eV (23%)"}, "vibrations": "calculated", "log10_prefactor_per_second_at_250_C": 12.7}, "other_reactions": [{"equation": "toluidine → C₇H₈N* + H*, by N–H scission", "doubts": ["Some of these results are doubtful; see the notes after them."], "r²SCAN+rVV10": {"reaction_energy_eV": -4.07}, "notes_on_the_results": {"doubts": ["Its reaction energy is that of a lower form of the product, to which no way was calculated."]}}]}, "HfO₂": {"cell": "1.19 nm², 105 atoms before the gas, 1×1 k-points and 540 eV", "whole_molecule": {"held_by": "1 bond between its N and the face's Hf and 1 hydrogen bond between its H and the face's O", "shortest_distances_Å": {"its N to the face's Hf": 2.46, "its H to the face's O": 1.94}, "bader_charge_of_the_bound_molecule_e": 0.05, "binding_energy_eV": {"r²SCAN+rVV10": -1.54, "rev-vdW-DF2": -1.3, "optB88-vdW": -1.57, "ωB97M-V": -1.66}, "vibrations": "calculated", "desorption": {"log10_prefactor_per_second_at_250_C": 18.8, "log10_rate_constant_per_second": {"r²SCAN+rVV10": [1.9, 5.1, 7.3], "rev-vdW-DF2": [4.8, 7.5, 9.3], "optB88-vdW": [1.5, 4.8, 7.0], "HSE06-D3(BJ)": [0.0, 6.0], "ωB97M-V": [0.5, 4.0, 6.3]}}}, "fastest_reaction_by_r²SCAN+rVV10_at_250_C": {"equation": "OH* + toluidine → C₇H₈N* + H₂O", "doubts": ["Some of these results are doubtful; see the notes after them."], "sort": "condensation of its N–H with the face's O–H group", "lengths_at_its_top_Å": {"N–H, parting": 1.46, "H–O, forming": 1.1, "Hf–N, forming": 2.27}, "barrier_eV": {"r²SCAN+rVV10": 1.11, "rev-vdW-DF2": 1.05, "optB88-vdW": 1.13, "HSE06-D3(BJ)": 1.14, "ωB97M-V": 1.24, "spread": "0.19 eV (17%)"}, "top_eV": {"r²SCAN+rVV10": -0.44, "rev-vdW-DF2": -0.25, "optB88-vdW": -0.45, "HSE06-D3(BJ)": -0.56, "ωB97M-V": -0.42, "spread": "0.31 eV (70%)"}, "the_same_with_the_product_settled_to_a_lower_form_which_the_rates_do_not_use_eV": {"r²SCAN+rVV10": 0.21, "rev-vdW-DF2": 0.32, "optB88-vdW": 0.21, "HSE06-D3(BJ)": 0.01, "ωB97M-V": 0.17, "spread": "0.31 eV (148%)"}, "vibrations": "calculated", "notes_on_the_results": {"doubts": ["Its rate has the by-product leave before the product takes its settled form. If the two go together, the reaction may last more readily than its rate says, by up to 3.0 decades in r²SCAN+rVV10 at 250 °C."]}}, "other_reactions": [{"equation": "toluidine → toluidine*, which only swaps a proton with the face", "r²SCAN+rVV10": {"reaction_energy_eV": -1.54}, "notes_on_the_results": {"doubts": ["At 250 °C its product mostly falls back.", "Bonds other than its own changed too, and the energies include that.", "Its product is the whole molecule again, so its energy is no scission's, and its rate is only that of the swap."]}}]}}, "inhibitor_layers": {"W(110)": {"form": "a layer of C₇H₈N from toluidine, held by C–W and N–W bonds (toluidine → C₇H₈N* + ½ H₂)", "molecules_in_the_cell": 3, "molecules_per_nm2": 2.0, "height_Å": 3.0, "bonds_to_the_face": {"C–W": {"for_each_molecule": 11.3, "mean_Å": 2.44}, "N–W": {"for_each_molecule": 1.0, "mean_Å": 2.24}}, "share_of_the_face_hidden_from_above": 0.89, "widest_opening_with_one_missing_Å": 5.7, "energy_of_adding_the_first_eV": {"rev-vdW-DF2": -3.09, "optB88-vdW": -2.75}}, "HfO₂": {"form": "a layer of C₇H₈N from toluidine, held by N–Hf bonds, in place of some of the face's OH (toluidine + OH* → C₇H₈N* + H₂O)", "molecules_in_the_cell": 5, "molecules_per_nm2": 4.2, "height_Å": 5.1, "bonds_to_the_face": {"N–Hf": {"for_each_molecule": 1.6, "mean_Å": 2.26}, "C–Hf": {"for_each_molecule": 0.2, "mean_Å": 2.74}}, "hydrogen_bonds": {"its N–H to the face's O": {"for_each_molecule": 0.2, "mean_Å": 2.11}}, "share_of_the_face_hidden_from_above": 0.98, "widest_opening_from_above_Å": 0.4, "widest_opening_with_one_missing_Å": 2.7, "face's_protons_left_in_the_cell": {"O–H": 3}, "energy_of_adding_the_first_eV": {"r²SCAN+rVV10": 0.21, "rev-vdW-DF2": 0.32, "optB88-vdW": 0.21, "HSE06-D3(BJ)": 0.0, "ωB97M-V": 0.17, "spread": "0.32 eV (152%)"}, "loss_by_heat": {"equation": "C₇H₈N* + H* → toluidine", "top_eV": {"r²SCAN+rVV10": 0.66, "rev-vdW-DF2": 0.6, "optB88-vdW": 0.64, "HSE06-D3(BJ)": 0.67, "ωB97M-V": 0.76, "spread": "0.16 eV (24%)"}, "note": "In r²SCAN+rVV10 its top is crossed far faster than this, and the rate is set by the escape of what leaves.", "reaction_energy_with_the_by_product_adsorbed_eV": {"r²SCAN+rVV10": 0.32, "rev-vdW-DF2": 0.27, "optB88-vdW": 0.27, "HSE06-D3(BJ)": 0.33, "ωB97M-V": 0.31, "spread": "0.06 eV (19%)"}, "reaction_energy_with_the_by_product_in_the_gas_eV": {"r²SCAN+rVV10": 1.54, "rev-vdW-DF2": 1.27, "optB88-vdW": 1.59, "HSE06-D3(BJ)": 1.51, "ωB97M-V": 1.72, "spread": "0.45 eV (29%)"}, "vibrations": "calculated", "log10_rate_per_molecule_per_second": {"r²SCAN+rVV10": [1.5, 4.9, 7.1], "rev-vdW-DF2": [4.8, 7.4, 8.8], "optB88-vdW": [1.0, 4.4], "HSE06-D3(BJ)": [1.9, 5.2, 7.3], "ωB97M-V": [-0.6, 3.2, 5.7]}}, "notes_on_the_results": {"doubts": ["At 200 °C, with the inhibitor at 100 Pa and what it gives off at 0.1 Pa, this layer's free energy is about 0.9 eV a cell above that of the clean face, by r²SCAN+rVV10 and a lone molecule's thermal terms. So it would fill only with more of the inhibitor, or less of that gas."]}}}, "precursor_on_a_full_layer": {"W(110)": {"cell": "1.48 nm², with 132 atoms in the slab and its layer, 2×2 k-points and a cutoff of 510 eV", "whole_molecule": {"held_by": "no bond or hydrogen bond, going by distances", "shortest_distances_Å": {"its H to an inhibitor's H": 2.1}, "height_of_its_Hf_above_the_undisturbed_layer's_highest_heavy_atom_Å": 3.7, "bader_charge_of_the_bound_molecule_e": 0.0, "binding_energy_eV": {"r²SCAN+rVV10": -0.98, "rev-vdW-DF2": -0.83, "optB88-vdW": -1.12, "spread": "0.29 eV (30%)"}, "vibrations": "estimated", "desorption": {"log10_prefactor_per_second_at_250_C": 19.1, "log10_rate_constant_per_second": {"r²SCAN+rVV10": [8.7, 10.7, 12.1], "rev-vdW-DF2": [10.6, 12.2, "at once"], "optB88-vdW": [7.1, 9.4, 10.9], "spread": [3.5, 2.8, null]}}}, "fastest_reaction_by_r²SCAN+rVV10_at_250_C": {"equation": "[C₇H₇N]H* + Hf(NMe₂)₄ → [C₇H₇N]Hf(NMe₂)₃* + HNMe₂, where the inhibitor's group is in square brackets", "sort": "an attack at the inhibitor's own N–H", "lengths_at_its_top_Å": {"N–H, parting": 1.48, "H–N, forming": 1.18, "Hf–N, forming": 3.51}, "barrier_eV": {"r²SCAN+rVV10": 0.67, "rev-vdW-DF2": 0.68, "optB88-vdW": 0.73, "spread": "0.06 eV (9%)"}, "reaction_energy_with_the_by_product_in_the_gas_eV": {"r²SCAN+rVV10": -0.46, "rev-vdW-DF2": -0.31, "optB88-vdW": -0.5, "spread": "0.19 eV (41%)"}, "desorption_barrier_of_the_by_product_eV": {"r²SCAN+rVV10": 0.47, "rev-vdW-DF2": 0.31, "optB88-vdW": 0.43, "spread": "0.16 eV (34%)"}, "vibrations": "estimated", "log10_prefactor_per_second_at_250_C": 10.7}, "log10_rate_of_the_fastest_reaction_per_site_per_second": {"r²SCAN+rVV10": [-0.4, -1.2], "rev-vdW-DF2": [-2.4, -2.8, -3.1], "optB88-vdW": [0.5, -0.5, -1.1]}, "other_reactions": [{"equation": "Hf(NMe₂)₄ → C₈H₂₃HfN₄* + H*, by C–H scission", "doubts": ["Some of these results are doubtful; see the notes after them."], "r²SCAN+rVV10": {"reaction_energy_eV": 0.24}, "notes_on_the_results": {"doubts": ["Its saddle wasn't followed down to the reactants and the products.", "The search moved inhibitors by up to 1.9 Å across the face, and the energies include that. No barrier to those moves was calculated, so the layer may block more than this shows."]}}, {"equation": "Hf(NMe₂)₄ → Hf(NMe₂)₃* + NMe₂*, where the product has changes beyond this equation (1 N–H bond formed with the surface's H)", "doubts": ["Some of these results are doubtful; see the notes after them."], "r²SCAN+rVV10": {"reaction_energy_eV": -0.41}, "notes_on_the_results": {"doubts": ["Its saddle wasn't followed down to the reactants and the products.", "The search moved inhibitors by up to 2.9 Å across the face, and the energies include that. No barrier to those moves was calculated, so the layer may block more than this shows.", "Other bonds changed too, or an inhibitor was pushed up, and the energies include that."]}}]}, "HfO₂": {"note": "These take the layer as given, though r²SCAN+rVV10 doesn't show it to stay at 150 or 250 or 350 °C.", "cell": "1.19 nm², with 175 atoms in the slab and its layer, 1×1 k-points and a cutoff of 540 eV", "not_searched": ["The clean face's reaction Hf(NMe₂)₄ → Hf(NMe₂)₃* + NMe₂* wasn't searched here."], "whole_molecule": {"held_by": "no bond or hydrogen bond, going by distances", "shortest_distances_Å": {"its H to an inhibitor's H": 2.16}, "height_of_its_Hf_above_the_undisturbed_layer's_highest_heavy_atom_Å": 3.1, "bader_charge_of_the_bound_molecule_e": 0.01, "binding_energy_eV": {"r²SCAN+rVV10": -0.67, "rev-vdW-DF2": -0.59, "optB88-vdW": -0.92, "HSE06-D3(BJ)": -0.71, "ωB97M-V": -0.77, "spread": "0.33 eV (49%)"}, "vibrations": "estimated", "desorption": {"log10_rate_constant_per_second": {"r²SCAN+rVV10": [12.4, "at once", "at once"], "rev-vdW-DF2": ["at once", "at once", "at once"], "optB88-vdW": [9.5, 11.4, 12.6], "HSE06-D3(BJ)": [11.9, "at once", "at once"], "ωB97M-V": [11.3, "at once"]}}}, "fastest_reaction_by_r²SCAN+rVV10_at_250_C": {"equation": "Hf(NMe₂)₄ → HfC₈H₂₄N₄(H)*, with what it took from the face in brackets", "doubts": ["Its way in between the inhibitors wasn't followed all the way from the gas, and may have a higher point.", "Some of these results are doubtful; see the notes after them."], "sort": "a reaction in which the face's O–H bond parts", "lengths_at_its_top_Å": {"O–H, parting": 1.35, "N–H, forming": 1.24}, "barrier_eV": {"r²SCAN+rVV10": 3.13, "rev-vdW-DF2": 3.15, "optB88-vdW": 3.06, "HSE06-D3(BJ)": 3.24, "ωB97M-V": 3.22, "spread": "0.18 eV (6%)"}, "reaction_energy_eV": {"r²SCAN+rVV10": 0.62, "rev-vdW-DF2": 0.62, "optB88-vdW": 0.2, "HSE06-D3(BJ)": 0.61, "ωB97M-V": 0.69, "spread": "0.49 eV (79%)"}, "vibrations": "estimated", "log10_prefactor_per_second_at_250_C": 9.0, "notes_on_the_results": {"doubts": ["Its product has a HfC₈H₂₅N₄ with no bond to the face or the layer. Whether that would stay wasn't calculated.", "Other bonds changed too, or an inhibitor was pushed up, and the energies include that."]}}, "log10_rate_of_the_fastest_reaction_per_site_per_second": {"r²SCAN+rVV10": [-36.0, -30.3, -26.4], "rev-vdW-DF2": [-37.1, -31.2, -27.2], "optB88-vdW": [-32.2, -27.2, -23.8], "HSE06-D3(BJ)": [-36.7, -30.9, -26.9], "ωB97M-V": [-35.8, -30.2, -26.3], "spread": [4.9, 4.0, 3.4]}}}, "precursor_on_a_layer_with_one_molecule_missing": {"W(110)": {"cell": "1.48 nm², with 116 atoms in the slab and its layer, 2×2 k-points and a cutoff of 510 eV", "not_searched": ["No further reaction was searched, since in the learned potential the precursor reacts freely with the face itself."], "whole_molecule": {"held_by": "bonding of its Hf to the face's W and bonding of its N to the face's W", "shortest_distances_Å": {"its N to the face's W": 2.35, "its Hf to the face's W": 3.16}, "height_of_its_Hf_above_the_undisturbed_layer's_highest_heavy_atom_Å": 0.8, "bader_charge_of_the_bound_molecule_e": -0.28, "binding_energy_eV": {"r²SCAN+rVV10": -1.16, "rev-vdW-DF2": -0.74, "optB88-vdW": -0.86, "spread": "0.42 eV (36%)"}, "vibrations": "estimated", "desorption": {"log10_rate_constant_per_second": {"r²SCAN+rVV10": [11.9, "at once", "at once"], "rev-vdW-DF2": ["at once", "at once", "at once"], "optB88-vdW": ["at once", "at once", "at once"]}}}, "fastest_reaction_by_r²SCAN+rVV10_at_250_C": {"equation": "Hf(NMe₂)₄ → C₈H₂₃HfN₄* + H*, by C–H scission", "sort": "scission of one of its C–H bonds", "lengths_at_its_top_Å": {"C–H, parting": 1.44}, "barrier_eV": {"r²SCAN+rVV10": 0.36, "rev-vdW-DF2": 0.34, "optB88-vdW": 0.42, "spread": "0.08 eV (22%)"}, "top_eV": {"r²SCAN+rVV10": -0.8, "rev-vdW-DF2": -0.4, "optB88-vdW": -0.44, "spread": "0.40 eV (50%)"}, "reaction_energy_eV": {"r²SCAN+rVV10": -2.25, "rev-vdW-DF2": -1.75, "optB88-vdW": -1.79, "spread": "0.50 eV (22%)"}, "vibrations": "estimated", "log10_prefactor_per_second_at_250_C": 13.3}}, "HfO₂": {"note": "These take the layer as given, though r²SCAN+rVV10 doesn't show it to stay at 150 or 250 or 350 °C.", "cell": "1.19 nm², with 161 atoms in the slab and its layer, 1×1 k-points and a cutoff of 540 eV", "not_searched": ["The clean face's reaction Hf(NMe₂)₄ → Hf(NMe₂)₃* + NMe₂* wasn't searched here."], "whole_molecule": {"held_by": "no bond or hydrogen bond, going by distances", "shortest_distances_Å": {"its Hf to an inhibitor's H": 3.0}, "height_of_its_Hf_above_the_undisturbed_layer's_highest_heavy_atom_Å": 1.2, "bader_charge_of_the_bound_molecule_e": 0.01, "binding_energy_eV": {"r²SCAN+rVV10": -0.95, "rev-vdW-DF2": -0.73, "optB88-vdW": -1.17, "HSE06-D3(BJ)": -0.92, "ωB97M-V": -1.12, "spread": "0.44 eV (46%)"}, "vibrations": "estimated", "desorption": {"log10_prefactor_per_second_at_250_C": 19.1, "log10_rate_constant_per_second": {"r²SCAN+rVV10": [9.1, 11.1, 12.3], "rev-vdW-DF2": ["at once", "at once"], "optB88-vdW": [6.4, 8.9, 10.5], "HSE06-D3(BJ)": [9.5, 11.4, 12.6], "ωB97M-V": [7.1, 9.4, 10.9]}}}, "fastest_reaction_by_r²SCAN+rVV10_at_250_C": {"equation": "Hf(NMe₂)₄ → HfC₈H₂₄N₄(H)*, with what it took from the face in brackets", "doubts": ["Some of these results are doubtful; see the notes after them."], "sort": "a reaction in which the face's O–H bond parts", "lengths_at_its_top_Å": {"O–H, parting": 1.16, "N–H, forming": 1.4}, "barrier_eV": {"r²SCAN+rVV10": 0.67, "rev-vdW-DF2": 0.7, "optB88-vdW": 0.65, "HSE06-D3(BJ)": 0.76, "ωB97M-V": 0.68, "spread": "0.11 eV (16%)"}, "top_eV": {"r²SCAN+rVV10": -0.28, "rev-vdW-DF2": -0.04, "optB88-vdW": -0.53, "HSE06-D3(BJ)": -0.16, "ωB97M-V": -0.45, "spread": "0.49 eV (175%)"}, "reaction_energy_eV": {"r²SCAN+rVV10": -0.86, "rev-vdW-DF2": -0.71, "optB88-vdW": -1.2, "HSE06-D3(BJ)": -0.75, "ωB97M-V": -1.02, "spread": "0.49 eV (57%)"}, "vibrations": "calculated and estimated", "log10_prefactor_per_second_at_250_C": 9.1, "notes_on_the_results": {"doubts": ["By r²SCAN+rVV10 at 250 °C its product mostly falls back, so its rate rests on the assumed further step, and would be higher if that is quicker."]}}, "other_reactions": [{"equation": "[C₇H₇N]H* + Hf(NMe₂)₄ → [C₇H₇N]Hf(NMe₂)₃* + HNMe₂, where the inhibitor's group is in square brackets, and the product has changes beyond this equation (1 more N–H bond formed with the surface's H)", "doubts": ["Some of these results are doubtful; see the notes after them."], "r²SCAN+rVV10": {"reaction_energy_with_the_by_product_in_the_gas_eV": -0.15}, "notes_on_the_results": {"doubts": ["Its saddle wasn't followed down to the reactants and the products.", "Other bonds changed too, or an inhibitor was pushed up, and the energies include that."]}}]}}, "comparison": {"about": "These are calculated steps on ideal slabs, and no forecast of whether or where a film grows, even where the methods agree. A rule that we built on such steps called 22 of 50 published cases of selective deposition rightly (44%), where always saying “no selectivity” gets 25. What follows comes from the same states as the rates above. The precursor's uptake is how often an empty site gains it for at least a second. Where the bound molecule stays that long, every collision is assumed to count, less any that a calculated saddle before that state turns back. Otherwise it's the collisions times the chance of its likeliest reaction that leaves its central atom there. It has a range where a product can fall back or carry that atom off, or where the whole molecule, if it ignored its neighbours, would fill most sites but leaves within a second, as the further step that uses that state up takes a second or no time. Where r²SCAN+rVV10 has a by-product leave within that second, its calculated exit is the further step, and gives no range. By our own criterion the inhibitor stays where a lone molecule takes the layer's form within 100 s at 100 Pa, and then can't return to the gas within a second. A form that loses an H to a metal, or an acidic one to a bare metallic nitride's N or a metal's adsorbed O (whose hop to the metal is assumed), stays instead unless it's over 0.2 eV uphill in free energy, with that H adsorbed or gone as H₂ at 0.1 Pa, and always where we lack the H's energy. The layer is then taken to be complete, unless heat removes one of its molecules, or takes one over the top of a scission on a metal (other than a β hydrogen's), within a second, which may only thin it, and the precursor then has no rate. Nor has it where a form that wouldn't last crosses such a top, or loses one of two fragments other than H, sooner than it returns to the gas. Otherwise, where no form stays the surface is taken to be clean, though a few molecules may still break there, and where only another form does, whose layer wasn't calculated, the precursor has no rate. A layer is full by our own cut-off on what a further molecule gains, and a missing molecule's site is as it was before the inhibitor came. Further bonds, cross-links and reactions of a molecule's leftover ligands are left out, and only a few sorts of loss were searched. A form that has given off a by-product is assumed not to return, though on a hydroxylated oxide it might, by taking a neighbouring OH's proton.", "the_inhibitor's_fate": {"W(110)": {"note": "These leave out its decomposition, which has no calculated rate.", "r²SCAN+rVV10": ["stays unless it decomposes", "stays unless it decomposes", "stays unless it decomposes"], "rev-vdW-DF2": ["stays unless it decomposes", "stays unless it decomposes", "stays unless it decomposes"], "optB88-vdW": ["stays unless it decomposes", "stays unless it decomposes", "stays unless it decomposes"]}, "HfO₂": {"r²SCAN+rVV10": ["reacts too slowly to stay", "thins or decomposes", "thins or decomposes"], "rev-vdW-DF2": ["has no known fate (its layer's energies and a lone molecule's disagree)", "has no known fate (its layer's energies and a lone molecule's disagree)", "thins or decomposes"], "optB88-vdW": ["reacts too slowly to stay", "thins or decomposes", "thins or decomposes"], "ωB97M-V": ["reacts too slowly to stay", "thins or decomposes", "thins or decomposes"]}}, "log10_of_the_precursor's_uptake_on_W(110)_over_that_on_HfO₂": {"without the inhibitor": {"r²SCAN+rVV10": [0.0, 0.0, 0.0], "rev-vdW-DF2": [0.0, 0.0, 0.2], "optB88-vdW": [0.0, 0.0, 0.0], "spread": [0.0, 0.0, 0.2]}}, "at_250_C": {"the inhibitor": "By r²SCAN+rVV10, on W(110) the inhibitor stays unless it decomposes, and on HfO₂ it thins or decomposes. On W(110) no rate is given for the layer's loss by heat or H₂O. On HfO₂ heat removes a better-held molecule of the layer in about 10^-5 s (C₇H₈N* + H* → toluidine, +1.5 eV). What that leaves can differ from the calculated gap. By rev-vdW-DF2, on HfO₂ it has no known fate (its layer's energies and a lone molecule's disagree).", "without the inhibitor": "By r²SCAN+rVV10, on W(110) the precursor binds by 4.0 eV and stays, and is assumed to be taken up at every collision, which is an upper limit, as any barrier on its way in is left out. On HfO₂ the precursor is taken up by reacting (O–H* + Hf(NMe₂)₄ → O–Hf(NMe₂)₃* + HNMe₂), at about 10^4 s⁻¹. Its calculated uptake is within tenfold on the two by all 3 methods. It's over 1 s⁻¹ on both by all 3 methods."}}, "run_times": {"about": "Measured hours of all the calculations that this pair draws on, most of which other records share. A card is a GPU.", "programs": ["dft", "dft", "PET-MAD-S 1.6.0", "simple-dftd3 1.7"], "r²SCAN+rVV10": {"core_hours": 1360.36}, "rev-vdW-DF2": {"core_hours": 155.68}, "optB88-vdW": {"core_hours": 140.15}, "HSE06-D3(BJ)": {"core_hours": 168.77, "card_hours": 0.07}, "ωB97M-V": {"core_hours": 623.11, "card_hours": 0.16}, "searches, and other runs": {"core_hours": 547.89, "card_hours": 0.36}}}